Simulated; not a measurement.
{"formula": "RbGeSbBr6", "space_group": "P312", "property": "electric field gradients and quadrupole couplings", "method": {"name": "r²SCAN+rVV10", "program": "dft", "known_error": "In our tests on 74 crystals, 83 quadrupole couplings of various elements lay typically 10% from the measured ones, and within 25% four times in five, though small ones can be far off."}, "notes": ["The gradients are for atoms at rest. Vzz is the tensor's principal value of largest size. A coupling is the size of eQVzz/h, for the isotope's tabulated quadrupole moment Q (Stone, IAEA, INDC(NDS)-0833, 2021).", "Spin–orbit coupling is left out, which can move the gradients at and beside Sb. In our tests it moved some heavy elements' by next to nothing, and Bi's in Bi₂Se₃ by over half.", "The remaining notes are on the crystal's structure and ground state.", "The gap of a halide in r²SCAN+rVV10 is typically 25 to 35% too narrow, by our tests.", "With spin–orbit coupling a gap in r²SCAN+rVV10 is usually too narrow, so it needn't be nearer the real one than the gap without."], "values": {"sites": {"Rb": {"Vzz_1e21_V_per_m2": -0.92, "asymmetry": 0.0, "isotope": "87Rb", "quadrupole_coupling_size_MHz": 2.98, "highest_NQR_line_MHz": 1.49}, "Ge": {"Vzz_1e21_V_per_m2": -0.26, "asymmetry": 0.0, "isotope": "73Ge", "quadrupole_coupling_size_MHz": 1.23, "highest_NQR_line_MHz": 0.206}, "Sb": {"Vzz_1e21_V_per_m2": -0.37, "asymmetry": 0.0, "isotope": "121Sb", "quadrupole_coupling_size_MHz": 4.88, "highest_NQR_line_MHz": 1.46}, "Br": {"Vzz_1e21_V_per_m2": -19.8, "asymmetry": 0.71, "Vzz_axis": "at 89° to its shortest bond (to Ge)", "isotope": "79Br", "quadrupole_coupling_size_MHz": 148, "highest_NQR_line_MHz": 79.9}}}, "structure": {"cell": {"a": 7.227, "c": 7.264}, "sites": [["Rb", "1a", 0, 0, 0], ["Ge", "1d", "1/3", "2/3", 0.5], ["Sb", "1f", "2/3", "1/3", 0.5], ["Br", "6l", 0.001, 0.3766, 0.2718]], "relaxed_in": "r²SCAN+rVV10", "starting_structure": "a calculated one from the Alexandria database"}, "ground_state": {"method": "r²SCAN+rVV10", "program": "dft", "energy_above_hull_meV_per_atom": 50, "magnetic_order": "none"}, "notes_on_the_results": {"notes": ["By Löwdin's projections, Br's p orbital along the axis of Vzz holds 1.94 electrons, and the two across it 1.72 each on average. These counts move charge from anions to cations, so they compare only between sites with like neighbours, and to about 0.03 electron. In our tests such counts followed large changes of a gradient, but not always those of about 10%."]}, "run_times": {"this_property": ["r²SCAN+rVV10 single point with electric field gradients (9 atoms, 5×5×5 k-mesh): 9 s on 4 vCPUs (AMD EPYC).", "r²SCAN+rVV10 single point (9 atoms, 5×5×5 k-mesh): 12 s on 4 vCPUs (AMD EPYC).", "Together these used 84 vCPU-seconds."]}}